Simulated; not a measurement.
{"formula": "Zr2Co3Cu", "space_group": "P6_3/mmc", "property": "magnetic moments under pressure", "method": {"name": "r²SCAN, from cells of slightly less and more volume with the shape and atoms relaxed, at 0 K", "program": "dft", "known_error": "In our tests of r²SCAN on three strongly magnetic metals, the net moment's fall with pressure was within 12% of the measured one in two of them, but three times too small in YFe₂, and in 29 crystals whose d ln m/d ln V was 1 or more, another meta-GGA found no magnetic order in half, and typically differed by a factor of two in the rest."}, "notes": ["The remaining notes are on the crystal's structure and ground state.", "r²SCAN puts the magnetic metals Cr, Fe and Co too low in energy beside many of their compounds, so one that has been made can seem unstable, most of all where that element is among its competing phases.", "r²SCAN can give a metal moments that are too large, or that the real one lacks, and can choose the wrong order."], "caution": "Some of these results are doubtful; see the notes after them.", "values": {"log_moment_slope_with_log_volume": 1.57, "hydrostatic_bulk_modulus_GPa": 148}, "structure": {"cell": {"a": 4.876, "c": 8.329}, "sites": [["Zr", "4f", "1/3", "2/3", 0.0696], ["Co", "6h", 0.8302, 0.6604, 0.25], ["Cu", "2a", 0, 0, 0]], "relaxed_in": "r²SCAN", "starting_structure": "a calculated one from the Alexandria database"}, "ground_state": {"method": "r²SCAN", "program": "dft", "energy_above_hull_meV_per_atom": 61, "magnetic_order": "ferromagnetic"}, "notes_on_the_results": {"notes": ["With 2% less and more volume (steps of 0.02 in ln V), and the shape and atoms relaxed, in the same magnetic order, the pressure changes by +3.09 and −2.84 GPa, which is a bulk modulus of 148 GPa. Each 1% of volume changes a by 0.26% and c by 0.47%.", "The integral of the spin density's size, which is 1.07 μB per atom, changes by −3.24% when squeezed and by +3.03% when stretched, so d ln m/d ln V is 1.57. The net moment changes by −0.080 and +0.063 μB per formula unit.", "Its elastic constants didn't settle whether the structure is mechanically stable, and these results are for it with its symmetry kept."]}, "run_times": {"this_property": ["r²SCAN relaxation in a fixed cell, 5 runs (12 atoms, 600 k-points, spin-polarised): from 27 s to 44 s (both of those: 3 steps) on 16 vCPUs (Intel Xeon), summing to 2.8 min."]}}